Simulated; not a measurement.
{"what": "Modifying a surface, as before an etch: N replaced by 2 O, on bare NbN(100)", "coverage": "1 exchange in the cell, which is 1.3 per nm², or 1/8 for each (1×1) cell of the unreconstructed face", "series": "The coverage changes, through 1, 2, 4, 6 and 8 in the cell.", "method": "Plane-wave PAW DFT in our DFT code, with a smooth cutoff centred on 570 eV, a shifted 4×4 mesh, a dipole correction, and Gaussian smearing of 0.2 eV, extrapolated to zero. Slabs and gases were relaxed in r²SCAN+rVV10. RPBE and rev-vdW-DF2 are single points on the r²SCAN+rVV10 structures and lattice, and of those only rev-vdW-DF2 has dispersion. The cell keeps the untreated lattice, so a modified layer can be strained. Energies have no zero-point, thermal or spin–orbit terms, and none is a barrier. Each slab's energy had a search for lower electronic states, spin-polarised ones included. Each gas is the lowest of a few shapes, in each functional's own lowest spin, which needn't be the measured ground state.", "starting_surface": "Nb₃₂N₃₂, over 77.5 Å². The slab was cut from the bulk crystal, with 4 atomic layers. The lowest 2 are held at the bulk's places.", "search": "Basin hopping with short anneals, on the learned potentials PET-MAD-XS and PET-MAD-S (1.6), which have no spin, tried 4,994 structures, with the added atoms on the surface, in its bonds and beneath it. The lowest structures on like materials were also tried here, first on a learned potential. The surface's own atoms could move, but none was added or lost beyond the exchange, which fixes only the net composition. A structure didn't count if a molecule had come off, if two like added atoms had bonded, if one lay among the held atoms, or if it stood over 6 Å above the starting top. DFT calculated 11 of them and relaxed 6, with PET-MAD-S choosing the optimiser's steps. DFT ranked them without spin, apart from the few that had a search for lower states, and then tried 2 of the others again with spin. The lowest in this cell needn't be the real surface's form, nor one that it can reach.", "known_errors": "This surface's values haven't been checked against measurements. On elemental metals, r²SCAN+rVV10 overbound 14 measured adatoms by a mean 12% of their bonds (0.41 eV), and RPBE erred by 5%. Against nine measured enthalpies of reactions among main-group gases, the bare electronic energies were off by a mean 2% (0.16 eV) in r²SCAN+rVV10, 8% in RPBE, 5% in rev-vdW-DF2 and 2% in HSE06. Against four of tungsten's fluorides, which also lack spin–orbit coupling, r²SCAN+rVV10 overbound by a mean 7% (0.9 eV). Removal energies haven't been checked against measurements, and aren't etch rates. They can jump by several eV between coverages, with how well the hole heals. Of about 1,600 whose remaining atoms another calculation also reached, a fifth were over 10% lower with the rest in its lowest known form. RPBE's removal energies can be far below the others'. In one test each on Si, TiN and HfO₂, relaxing the slabs in RPBE at its own volume raised them by 1, 5 and 19% (up to 0.65 eV), which closed under a fifth of that difference. A second search, twice as hard and from another seed, ended over 0.05 eV a cell above or below the first in 3 of 78 plain overlayers, and in 33 of 76 rebuilt layers. Those 33 differed by a median 3% of the mean reaction energy (0.04 eV), and four by over 10%. On the same structures and one k-point, VASP differed from our DFT code by a mean 0.7% in both 173 reaction energies (0.01 eV) and 100 removal energies (0.03 eV). Lower structures can still have been missed. A rebuilt layer's shift of levels depends on the structure that its search ended in, which all the methods share. In 76 such layers a second search moved it by a mean 22% (0.24 eV) in r²SCAN+rVV10, and by up to 2 eV, with a change of sign. It moved 78 plain overlayers' shifts by a mean 4%, and seven of those by 0.05 to 0.5 eV.", "lowest_structure_in_r²SCAN+rVV10": "Back bonds broken in the cell, besides those of the atoms that were exchanged: 2. Added atoms that lie beneath a neighbour: 0.", "reaction_energies_eV (negative is downhill)": [{"reaction": "N(surface) + 2 H₂O(g) → 2 O(surface) + NH₃(g) + 1/2 H₂(g)", "mean_from_the_starting_surface": {"r²SCAN+rVV10": -1.52, "RPBE": -1.67, "rev-vdW-DF2": -1.1}, "methods_on_its_sign": "they agree"}, {"reaction": "N(surface) + O₂(g) → 2 O(surface) + 1/2 N₂(g)", "mean_from_the_starting_surface": {"r²SCAN+rVV10": -5.49, "RPBE": -5.59, "rev-vdW-DF2": -5.11}, "methods_on_its_sign": "they agree"}], "taking_off_an_atom": {"about": "The energy to take one atom of the surface into the gas, alone or with ligands from within 5 Å. PET-MAD-S ranked up to 12 unlike atoms that have enough within that reach, mostly with only their own and the nearest others, and DFT relaxed what the easiest of those left behind. That had no further search, so each value is an upper bound on its reaction's energy in this cell. A lone atom was taken from a modified site. Bonds and moves are net changes, since a like atom can drop into the hole. Only these products were tried.", "from_this_surface": [{"leaves_as": "NbO(g)", "its_unpaired_electrons_in_r²SCAN+rVV10": 3, "energy_eV": {"r²SCAN+rVV10": 6.8, "RPBE": 5.53, "rev-vdW-DF2": 6.86}, "methods_on_the_sign": "they agree", "bonds_cut": {"Nb–N": 4}, "its_ligands": "It had 1 of its 1 ligand already.", "atoms_tried": 5, "largest_move_of_the_rest_Å": 0.2}, {"leaves_as": "NbO₂(g)", "its_unpaired_electrons_in_r²SCAN+rVV10": 1, "energy_eV": {"r²SCAN+rVV10": 6.95, "RPBE": 5.31, "rev-vdW-DF2": 6.55}, "methods_on_the_sign": "they agree", "bonds_cut": {"Nb–N": 4, "Nb–O": 1}, "net_bonds_gained_by_the_rest": {"Nb–N": 1}, "its_ligands": "It had 1 of its 2 ligands, and took 1 from other atoms.", "atoms_tried": 4, "largest_move_of_the_rest_Å": 0.69}, {"leaves_as": "NO(g)", "its_unpaired_electrons_in_r²SCAN+rVV10": 1, "energy_eV": {"r²SCAN+rVV10": 7.4, "RPBE": 6.14, "rev-vdW-DF2": 7.0}, "methods_on_the_sign": "they agree", "bonds_cut": {"Nb–N": 5, "Nb–O": 1}, "net_bonds_gained_by_the_rest": {"Nb–N": 1}, "its_ligands": "It had none of its 1 ligand, and took 1 from other atoms.", "atoms_tried": 4, "largest_move_of_the_rest_Å": 0.74}], "from_the_starting_surface": [{"leaves_as": "Nb(g)", "its_unpaired_electrons_in_r²SCAN+rVV10": 5, "energy_eV": {"r²SCAN+rVV10": 8.64, "RPBE": 7.92, "rev-vdW-DF2": 9.38}, "methods_on_the_sign": "they agree", "bonds_cut": {"Nb–N": 5}, "atoms_tried": 1, "largest_move_of_the_rest_Å": 0.2}]}, "the_modified_layer": {"about": "All in r²SCAN+rVV10, as means over each group. For the surface's own atoms, two numbers are the values before and after the modification. Bonds are judged by distance. A back bond joins two of the starting surface's atoms, other than H and terminal groups, and counts as broken once it's 25% longer or another atom has gone into it. ICOHP (more negative for a stronger covalent bond, and not a bond energy) and the bond order ICOBI come from our DFT code's own, still provisional projection, and compare only between bonds of the same elements. Bader's charges are left out where their basins are in doubt. Löwdin's depend on the projection, and show only trends.", "added_atoms": [{"atoms": "2 O, bonded to 1 Nb", "height_over_those_Å": 1.7, "Bader_charge_e": -0.9, "Löwdin_charge_e": -0.44, "O–Nb": {"length_Å": 1.698, "ICOHP_eV": -12.35, "ICOBI": 2.07}}], "lowest_and_highest_added_atom_over_the_starting_top_Å": [2.07, 2.14], "mean_distance_to_the_nearest_like_added_atom_Å": {"O": 4.4}, "the_surface's_atoms": [{"atoms": "2 Nb, bonded to 1 O of the added atoms", "rise_Å": 0.71, "Bader_charge_e": [1.81, 2.31], "change_of_Löwdin_charge_e": 0.32, "back_bonds_an_atom": {"before": 5.0, "kept": 4.0, "broken": 1.0}, "kept_back_bonds": {"to": "N", "length_Å": [2.222, 2.242], "ICOHP_eV": [-3.57, -3.29], "ICOBI": [0.533, 0.48]}}], "broken_back_bonds_in_the_cell": 2}, "levels_eV": {"work_function_before_and_after": {"r²SCAN+rVV10": [3.18, 4.7], "RPBE": [3.0, 4.5], "rev-vdW-DF2": [3.56, 4.95]}, "its_change": {"r²SCAN+rVV10": 1.52, "RPBE": 1.5, "rev-vdW-DF2": 1.4}}, "other_structures": {"others_that_r²SCAN+rVV10_relaxed_to_within_0.01_to_0.2_eV_a_cell": 3, "some_with_other_sites_or_bonds (which needn't be the next lowest)": [{"r²SCAN+rVV10_energy_above_this_one_eV_a_cell": 0.26, "added_atoms": "1 O bonded to 1 Nb; 1 O bonded to 5 Nb. Broken bonds of the surface's own: 0."}]}, "structure": {"about": "Relaxed in r²SCAN+rVV10, in Cartesian Å, and without its 32 deepest atoms.", "cell": [[8.805, 0.0, 0.0], [0.0, 8.805, 0.0], [0.0, 0.0, 26.0]], "added": ["O 4.30 8.80 10.89", "O 4.40 4.40 10.82"], "others": ["Nb 4.40 8.80 9.20", "Nb 4.38 4.40 9.12", "N 6.53 8.80 8.83", "N 0.02 6.61 8.71", "N 0.02 2.19 8.71", "N 2.22 4.40 8.68", "N 4.42 6.62 8.63", "N 4.42 2.18 8.63", "N 6.58 4.40 8.62", "N 2.22 8.80 8.59", "Nb 0.01 4.40 8.48", "Nb 8.69 8.80 8.47", "Nb 6.62 2.14 8.46", "Nb 6.62 6.66 8.46", "Nb 2.24 2.22 8.44", "Nb 2.24 6.58 8.44", "Nb 6.66 0.00 6.58", "N 4.52 8.80 6.50", "Nb 2.10 4.41 6.46", "Nb 6.72 4.40 6.45", "Nb 4.33 6.64 6.45", "Nb 4.33 2.15 6.45", "Nb 8.77 2.37 6.44", "Nb 8.78 6.44 6.44", "N 0.08 0.00 6.44", "Nb 2.37 0.01 6.42", "N 4.39 4.40 6.42", "N 6.54 2.19 6.39", "N 6.55 6.61 6.39", "N 2.14 6.62 6.38", "N 2.13 2.21 6.38"]}, "run_times": ["r²SCAN+rVV10 relaxation of the starting surface in our DFT code, with other functionals' single points (64 atoms): 2,398 s on 16 vCPUs (Intel Xeon).", "r²SCAN+rVV10 relaxations of a gas in our DFT code, with other functionals' single points, 9 runs (1 to 4 atoms): 29 to 1,162 s each on 8 vCPUs (AMD EPYC, AMD EPYC 9755, Intel Xeon).", "relaxations with the treatment undone, on the learned potential PET-MAD-S (1.6): 44 s on 32 vCPUs (AMD EPYC 9755).", "r²SCAN+rVV10 relaxations of the surfaces that products leave behind, in our DFT code, with other functionals' single points, 2 runs (63 atoms): 1,122 to 3,175 s each on 32 vCPUs (Intel Xeon 6975P-C).", "basin hopping on the learned potentials PET-MAD-XS and PET-MAD-S (1.6), 2 runs (65 atoms): 498 to 752 s each on 16 vCPUs (AMD EPYC, Intel Xeon).", "r²SCAN+rVV10 relaxations of a coverage's candidates in our DFT code, with other functionals' single points, 2 runs (65 atoms): 1,209 to 2,649 s each on 32 vCPUs (Intel Xeon 6975P-C).", "relaxations with a learned potential, and not DFT (65 atoms): 1 s on one shared H100.", "a look for atoms to remove, on the learned potential PET-MAD-S (1.6): 28 s on 32 vCPUs (AMD EPYC 9755)."]}